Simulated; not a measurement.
{"formula": "Mn3Ir", "space_group": "Pm-3m", "property": "lattice thermal conductivity", "of": {"temperature_K": 600}, "method": {"name": "the phonons' Boltzmann equation with three-phonon, four-phonon and isotope scattering but none by electrons or spins, and wave-like tunnelling between branches, on forces from r²SCAN", "program": "The DFT code, phono3py 4.13 and FourPhonon 1.3, with our own scripts for the force constants", "known_error": "In our test on six metals, against the lattice's part in published calculations that have the electrons' scattering, three came within 15% and three were about 2 to 4 times too high, and four carbides and nitrides that we checked for their high values were 4 to 9 times too high."}, "notes": ["Its metals are perfectly ordered here, and a real alloy of them may not be. The conductivity is the ordered model's. Scattering by disorder is left out, so the disordered alloy's may be several times lower, above all where it mixes unlike masses.", "The conductivity is a mean over directions, for the perfect lattice as it is at 0 K, whether or not that survives to this temperature.", "The force constants were fitted to the forces in 72 randomly displaced supercells, without the long-range forces of Born charges, which need a gap.", "In r²SCAN the crystal has no gap, or one of under 0.1 eV. Heat that electrons carry, which is most of a good metal's, is left out, and so is their scattering of phonons. In our test, InAs, InSb and black phosphorus, whose calculated gaps are under 0.1 eV, came within 13% of their measured conductivities. Cu, TiC and θ-TaN came within 15% of the lattice's part in published calculations that have that scattering, but W was 4 times as high. Al was about 2 to 3.5 times as high as published even without it.", "The strongest bonds set the cubic forces' share, which says little of a loosely held atom.", "The carriers' medians are weighted by the heat that each mode carries, and that of the free path needn't be the product of the other two. These medians follow whichever modes still carry the heat, so more scattering can raise them.", "Branches are counted from the lowest at each wavevector.", "The phonons' mesh has 3,375 wavevectors, and a listed mode's share of the heat is that of all its equivalent wavevectors together. The modes nearest Γ also stand for the longer waves that the mesh misses, so their shares, and those of the lowest frequencies, depend on the mesh.", "Tunnelling between branches is in the conductivity, and is left out of the shares of the heat and of the medians. Tunnelling isn't calculated again for any figure in grains, with one isotope or without four-phonon scattering.", "The grains' walls are taken to scatter every phonon.", "The heat capacity and the diffusivity too are the vibrations' alone.", "The supercells' electrons are smeared by 0.2 eV, which weakens any anomaly that comes from the Fermi surface.", "Wavevectors q are in the reciprocal axes of the conventional cell.", "The values leave out spin–orbit coupling.", "The remaining notes are on the crystal's structure and ground state.", "r²SCAN can give a metal moments that are too large, or that the real one lacks, and can choose the wrong order.", "r²SCAN's large moments on Mn made several metals' volumes over 5% too large in our tests."], "caution": "Some of these results are doubtful; see the notes after them.", "values": {"conductivity_W_per_m_K": 5.7, "isotopically_pure_conductivity_W_per_m_K": 5.7, "conductivity_in_100_nm_grains_W_per_m_K": 4.8, "lattice_thermal_diffusivity_mm2_per_s": 1.9, "isochoric_heat_capacity_MJ_per_m3_K": 2.93, "heat_carriers": {"median_free_path_nm": 7.6, "median_speed_km_per_s": 2.3, "median_lifetime_ps": 3.5, "percent_of_heat_capacity_that_carries_half_the_heat": 5.5}, "frequency_below_which_heat_is_carried_cm-1": {"50%": 94, "90%": 213}, "percent_of_heat_by_frequency_cm-1": {"0 to 25": 4, "25 to 50": 16, "50 to 75": 18, "75 to 100": 16, "100 to 125": 8, "125 to 150": 1, "150 to 175": 7, "175 to 200": 14, "200 to 225": 8, "225 to 250": 6, "over 250": 2}, "percent_of_heat_by_branch": {"1": 23, "2": 17, "3": 22, "4": 1, "5": 3, "6": 8, "7 to 12": 26}, "modes_that_carry_the_most_heat": [{"branch": 3, "at": "q = (1/15, 0, 0)", "equivalent_wavevectors": 6, "frequency_cm-1": 27, "speed_km_per_s": 4.5, "lifetime_ps": 45, "percent_of_heat": 4.0}, {"branch": 3, "at": "q = (1/15, 1/15, 0)", "equivalent_wavevectors": 12, "frequency_cm-1": 42, "speed_km_per_s": 4.9, "lifetime_ps": 15, "percent_of_heat": 2.7}, {"branch": 1, "at": "q = (1/15, 1/15, 0)", "equivalent_wavevectors": 12, "frequency_cm-1": 21, "speed_km_per_s": 2.4, "lifetime_ps": 44, "percent_of_heat": 2.0}, {"branch": 3, "at": "q = (2/15, 1/15, 0)", "equivalent_wavevectors": 24, "frequency_cm-1": 62, "speed_km_per_s": 4.4, "lifetime_ps": 8.2, "percent_of_heat": 1.9}, {"branch": 1, "at": "q = (2/15, 1/15, 0)", "equivalent_wavevectors": 24, "frequency_cm-1": 36, "speed_km_per_s": 3.0, "lifetime_ps": 14, "percent_of_heat": 1.5}, {"branch": 2, "at": "q = (1/15, 1/15, 0)", "equivalent_wavevectors": 12, "frequency_cm-1": 28, "speed_km_per_s": 3.4, "lifetime_ps": 16, "percent_of_heat": 1.4}, {"branch": 3, "at": "q = (2/15, 1/15, 1/15)", "equivalent_wavevectors": 24, "frequency_cm-1": 70, "speed_km_per_s": 4.4, "lifetime_ps": 5.7, "percent_of_heat": 1.3}, {"branch": 1, "at": "q = (1/15, 0, 0)", "equivalent_wavevectors": 6, "frequency_cm-1": 20, "speed_km_per_s": 3.4, "lifetime_ps": 23, "percent_of_heat": 1.2}], "heat_capacity_weighted_anharmonic_linewidth_percent_of_frequency": 1.8, "cubic_forces_at_classical_thermal_displacements_percent_of_harmonic": 19, "four_phonon_percent_of_heat_carrying_phonons_scattering": 11, "tunnelling_percent_of_conductivity": 4}, "structure": {"cell": {"a": 3.817}, "sites": [["Mn", "3c", 0, 0.5, 0.5], ["Ir", "1a", 0, 0, 0]], "relaxed_in": "r²SCAN", "starting_structure": "a calculated one from the Alexandria database"}, "ground_state": {"method": "r²SCAN", "program": "dft", "energy_above_hull_meV_per_atom": 0, "magnetic_order": "ferrimagnetic"}, "notes_on_the_results": {"notes": ["These force constants put the top of the spectrum at 283 cm⁻¹, where frozen waves give 303, so the fit is doubtful.", "The forces are those of its ferrimagnetic order at 0 K. Its spins then have less symmetry than the crystal, so the fit averages the force constants over their domains, and misses the harmonic forces by 14.2%. Heat that the spins carry is left out, and so is their scattering of phonons.", "The conductivity would be 14% higher without four-phonon scattering, and 4% lower in the relaxation-time approximation.", "Our own correction for the longest sound waves, which phono3py's mesh samples poorly, gives 6% of the conductivity.", "A separate calculation of its harmonic spectrum, by frozen waves, found no imaginary mode at its own wavevectors.", "The remaining notes are on the crystal's structure and ground state.", "A non-collinear magnetic order, of which none was calculated, is likely to be lower.", "In its magnetic order, a distortion strains the crystal by up to 2.3%, which is averaged out in the structure that is given."]}, "run_times": {"this_property": ["Drawing of randomly displaced supercells: 1 s on 4 vCPUs (AMD EPYC).", "r²SCAN single point, 76 runs (spin-polarised): from 25 s (16 atoms, 4×4×4 k-mesh) to 10 min (32 atoms, 96 k-points) on 16 vCPUs, summing to 2.7 h.", "phono3py and FourPhonon, phonon Boltzmann transport with three-phonon scattering and randomly sampled four-phonon processes, after a fit of force constants to given forces (4 atoms, 3,375 three-phonon q-points): 82 s on 16 vCPUs (Intel Xeon).", "Together these used 44 vCPU-hours."]}}